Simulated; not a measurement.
{"formula": "Ta4Ir5Al", "space_group": "Pmmm", "property": "electric field gradients and quadrupole couplings", "method": {"name": "r²SCAN", "program": "dft", "known_error": "These runs use's own PAW data, which differ from the ground state's."}, "notes": ["The gradients are for atoms at rest. Vzz is the tensor's principal value of largest size. A coupling is the size of eQVzz/h, for the isotope's tabulated quadrupole moment Q (Stone, IAEA, INDC(NDS)-0833, 2021). A site's number counts its element's sites in the structure's order.", "Spin–orbit coupling is left out, which can move the gradients at and beside Ta and Ir. In our tests it moved some heavy elements' by next to nothing, and Bi's in Bi₂Se₃ by over half."], "caution": "Some of these results are doubtful; see the notes after them.", "values": {"sites": {"Ta1": {"Vzz_1e21_V_per_m2": 4.29, "asymmetry": 0.09, "isotope": "181Ta", "quadrupole_coupling_size_MHz": 329, "highest_NQR_line_MHz": 70.4}, "Ta2": {"Vzz_1e21_V_per_m2": -3.38, "asymmetry": 0.53, "isotope": "181Ta", "quadrupole_coupling_size_MHz": 259, "highest_NQR_line_MHz": 54.0}, "Ir1": {"Vzz_1e21_V_per_m2": 7.4, "asymmetry": 0.73, "Vzz_axis": "along c (towards a neighbouring Ir)", "isotope": "191Ir", "quadrupole_coupling_size_MHz": 146, "highest_NQR_line_MHz": 79.2}, "Ir2": {"Vzz_1e21_V_per_m2": 4.28, "asymmetry": 0.52, "Vzz_axis": "along c (towards a neighbouring Ir)", "isotope": "191Ir", "quadrupole_coupling_size_MHz": 84.5, "highest_NQR_line_MHz": 44.1}, "Ir3": {"Vzz_1e21_V_per_m2": 16.6, "asymmetry": 0.16, "Vzz_axis": "along b", "isotope": "191Ir", "quadrupole_coupling_size_MHz": 327, "highest_NQR_line_MHz": 164}, "Al": {"Vzz_1e21_V_per_m2": 1.48, "asymmetry": 0.77, "isotope": "27Al", "quadrupole_coupling_size_MHz": 5.26, "highest_NQR_line_MHz": 1.45}}}, "structure": {"cell": {"a": 2.859, "b": 3.759, "c": 14.441}, "sites": [["Ta", "2q", 0, 0, 0.0996], ["Ta", "2q", 0, 0, 0.3035], ["Ir", "1f", 0.5, 0.5, 0], ["Ir", "2t", 0.5, 0.5, 0.2012], ["Ir", "2t", 0.5, 0.5, 0.4046], ["Al", "1c", 0, 0, 0.5]], "relaxed_in": "r²SCAN", "starting_structure": "a calculated one from the Alexandria database"}, "ground_state": {"method": "r²SCAN", "program": "dft", "energy_above_hull_meV_per_atom": 72, "magnetic_order": "none"}, "notes_on_the_results": {"notes": ["At Ir1, a coarser mesh of k-points changes the gradient by 5%.", "At Ir2, a coarser mesh of k-points changes the gradient by 6%.", "By Löwdin's projections in the DFT code, Ir1's d orbitals hold 7.90 electrons, and dxy + dx²−y² − (dxz + dyz)/2 − dz² is +0.02, with z along the axis of Vzz; Ir2's d orbitals hold 7.92 electrons, and dxy + dx²−y² − (dxz + dyz)/2 − dz² is +0.01, with z along the axis of Vzz; Ir3's d orbitals hold 8.01 electrons, and dxy + dx²−y² − (dxz + dyz)/2 − dz² is −0.03, with z along the axis of Vzz. These counts move charge from anions to cations, so they compare only between sites with like neighbours, and to about 0.03 electron. A positive imbalance makes Vzz more positive, but uneven p orbitals, which aren't counted, often outweigh it.", "The gradient at Ir1, Ir2 and Ir3 is less sure than the known error says.", "At Ta1, Ta2 and Al, a coarser mesh of k-points may change the gradient by up to a quarter, or by 0.04 × 10²¹ V/m² where it is small."]}, "run_times": {"this_property": ["r²SCAN single point with electric field gradients (10 atoms, 2,400 k-points): 3.0 min on 4 vCPUs (Intel Xeon).", "r²SCAN single point with electric field gradients on a coarser k-mesh as a check (10 atoms, 1,152 k-points): 2.3 min on 4 vCPUs (Intel Xeon).", "r²SCAN single point (10 atoms, 594 k-points): 47 s on 4 vCPUs (Intel Xeon).", "Together these used 24 vCPU-minutes."]}}